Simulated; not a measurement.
{"formula": "FeThCl6", "space_group": "C2/c", "property": "band gap", "method": {"name": "HSE06, without phonons or spin–orbit coupling, but for the values that name the coupling", "program": "dft", "known_error": "In our tests on 44 magnetic insulators of 3d metals, HSE06 missed the measured gap, mostly an edge of absorption, by 0.7 eV on average, and was usually too wide."}, "notes": ["HSE06's band edges were sought on its k-mesh, at points where the ground state's bands lie at or near their edges, and where its own levels pointed to a narrower gap. So a place that symmetry doesn't fix is usually taken from those bands, and is only rough.", "Excitations within a partly filled d shell can absorb light far below this gap.", "That is with the moments along c, and is only an estimate, since a magnet's band edges may be other states in the two methods.", "Coordinates of k are in the reciprocal axes of the conventional cell.", "The remaining notes are on the crystal's structure and ground state.", "The crystal's structure is within 0.1 Å of space group P-31c.", "r²SCAN+U+rVV10 can choose the wrong magnetic order, or give one to a crystal that really has none.", "With a U, an order of the d orbitals can distort a crystal far more than it really does."], "caution": "The crystal's structure or ground state is in some doubt; see the notes after the results.", "structure": {"cell": {"a": 6.602, "b": 11.373, "c": 11.937, "beta": 90.33}, "sites": [["Fe", "4e", 0, 0.0009, 0.25], ["Th", "4e", 0, 0.663, 0.25], ["Cl", "8f", 0.1494, 0.1555, 0.6302], ["Cl", "8f", 0.1533, 0.1546, 0.1291], ["Cl", "8f", 0.1902, 0.4976, 0.6246]], "relaxed_in": "r²SCAN+U+rVV10 (U = 2.5 eV on Fe)", "starting_structure": "a calculated one, made by putting other elements into a structure from the Materials Project or the Crystallography Open Database and relaxing it with the learned potential PET-OMat"}, "values": {"band_gap_eV": 3.77, "gap_type": "indirect, but nearly direct", "valence_top_at": "near k = (0.42, 0, 0.25)", "conduction_bottom_at": "zone-boundary point k = (0, 1, 0)", "least_direct_gap_eV": 3.79, "least_direct_gap_at": "zone-boundary point k = (0.5, 0.5, −0.5)", "band_gap_with_spin_orbit_eV": 3.77, "sizes_of_the_largest_moments_within_atomic_spheres_μB": {"Fe": 3.62}}, "ground_state": {"method": "r²SCAN+U+rVV10", "program": "dft", "energy_above_hull_meV_per_atom": 76, "band_gap_eV": 3.13, "band_gap_with_spin_orbit_eV": 3.13, "magnetic_order": "antiferromagnetic", "kind_of_order_is_decided_in_this_method": false}, "notes_on_the_results": {"notes": ["Spin–orbit coupling doesn't change the gap in r²SCAN+U+rVV10 on this structure, and so is taken not to change HSE06's.", "The remaining notes are on the crystal's structure and ground state.", "The crystal's relaxation began in space group P-31c with 16 atoms in the primitive cell, and didn't keep that symmetry.", "The magnetic order is undecided, since the lowest states are too close to rank with confidence.", "The gap depends on the order: in r²SCAN+U+rVV10 and on the same k-points, another state, with a net moment of 4.0 μB per formula unit, has a gap that is 0.05 eV narrower."]}, "run_times": {"this_property": ["HSE06 single point with band energies (16 atoms, 18 k-points, bands at 6 k-points, spin-polarised): 2.1 min on 16 vCPUs (Intel Xeon)."]}}